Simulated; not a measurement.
{"formula": "Zr5AgSn3", "space_group": "P6_3/mcm", "property": "orbital make-up of the electronic states", "method": {"name": "r²SCAN, with Löwdin's projections of the states", "program": "our DFT code", "known_error": "In our tests on 61 crystals, our DFT code and VASP agreed within 0.05 eV on a centre and 1 point on a share nine times in ten, but another choice of orbitals often changes a share by 10 to 60% of itself, and typically moves a centre by 0.1 eV, or by 0.3 for an early metal's d and 0.7 for a metal's p."}, "notes": ["Our DFT code projects the states on free atoms' orbitals, made orthogonal by Löwdin's method, and our own script averages over energy, so counts and shares are approximate.", "A shell's centre is the mean energy of the middle 80% of its filled states, over all its element's atoms, and its marks are the means around their 10% and 90% points. Its count includes its share of the bonds, so a formally empty shell has one too.", "Energies are from the Fermi level, and states are counted down to −12 eV, or −17 for Zr 4d, Sn 5s and Sn 5p. A shell may have gaps between its marks, so its centre is a mean and needn't be a level. Weight in a distant band can pull a mark far out, and the centre too.", "Densities of states are of both spins, and are converged to about 5%, except beside narrow peaks and in dips. Those at the Fermi level are averaged over about 0.1 eV, so beside a steep edge they take in its tail.", "The rest of the states lies in shells that aren't named, such as most elements' outer s, or in no orbital, as between the atoms. Most metals' empty p shells aren't projected on, so their neighbours' counts and shares take in part of that weight.", "These states are calculated without spin–orbit coupling, which would split Sn 5p."], "values": {"filled_shells": {"Zr 4d": {"electrons_per_atom": 3.1, "centre_eV": -1.67, "lower_mark_eV": -5.2, "upper_mark_eV": -0.3}, "Ag 4d": {"electrons_per_atom": 9.7, "centre_eV": -5.4, "lower_mark_eV": -6.0, "upper_mark_eV": -4.3}, "Sn 5s": {"electrons_per_atom": 1.3, "centre_eV": -7.85, "lower_mark_eV": -8.8, "upper_mark_eV": -5.2}, "Sn 5p": {"electrons_per_atom": 3.0, "centre_eV": -2.61, "lower_mark_eV": -4.7, "upper_mark_eV": -1.2}}, "states_at_the_fermi_level_per_eV_per_atom": 0.69, "mean_states_per_eV_per_atom_in_ranges_from_the_fermi_level": {"−1.5 to 0 eV": 0.8, "−0.3 to 0 eV": 0.64, "0 to 0.3 eV": 0.78, "0 to 1.5 eV": 0.62}, "shares_at_the_fermi_level_percent": {"Zr 4d": 85, "Sn 5p": 5, "Sn 5s": 1, "Ag 4d": 1, "the rest": 8}, "states_at_the_fermi_level_per_eV_per_atom_of_its_element": {"Zr 4d": 1.05, "Ag 4d": 0.041, "Sn 5s": 0.016, "Sn 5p": 0.11}}, "structure": {"cell": {"a": 8.735, "c": 5.925}, "sites": [["Zr", "4d", "1/3", "2/3", 0], ["Zr", "6g", 0.2843, 0, 0.25], ["Ag", "2b", 0, 0, 0], ["Sn", "6g", 0.6235, 0, 0.25]], "relaxed_in": "r²SCAN", "starting_structure": "a calculated one from the Materials Cloud three-dimensional crystals database, as copied in the data set Massive Atomic Diversity"}, "ground_state": {"method": "r²SCAN", "program": "our DFT code", "energy_above_hull_meV_per_atom": 13, "magnetic_order": "none"}, "notes_on_the_results": {"notes": ["Within 1.5 eV of the Fermi level the density of states, per eV and atom and averaged over about 0.1 eV, is highest (1.09) at −1.40 eV. It stays above half of that from −2.78 to +0.38 eV. Within 1.5 eV of the Fermi level it is lowest (0.45) at +0.60 eV."]}, "run_times": {"this_property": ["Our DFT code, r²SCAN single point with density of states (18 atoms, 150 k-points, 891-point k-mesh for the density of states): 34 s on 16 vCPUs (AMD EPYC)."]}}